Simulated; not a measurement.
{"formula": "La2NiC4", "space_group": "Ibam", "property": "orbital make-up of the electronic states", "method": {"name": "r²SCAN, with Löwdin's projections of the states", "program": "our DFT code", "known_error": "In our tests on 61 crystals, our DFT code and VASP agreed within 0.05 eV on a centre and 1 point on a share nine times in ten, but another choice of orbitals often changes a share by 10 to 60% of itself, and typically moves a centre by 0.1 eV, or by 0.3 for an early metal's d and 0.7 for a metal's p."}, "notes": ["Our DFT code projects the states on free atoms' orbitals, made orthogonal by Löwdin's method, and our own script averages over energy, so counts and shares are approximate.", "A shell's centre is the mean energy of the middle 80% of its filled states, over all its element's atoms, and its marks are the means around their 10% and 90% points. Its count includes its share of the bonds, so a formally empty shell has one too.", "Energies are from the Fermi level, and states are counted down to −12 eV, or −17 for La 5d and C 2p. A shell may have gaps between its marks, so its centre is a mean and needn't be a level. Weight in a distant band can pull a mark far out, and the centre too.", "Densities of states are of both spins, and are converged to about 5%, except beside narrow peaks and in dips. Those at the Fermi level are averaged over about 0.1 eV, so beside a steep edge they take in its tail.", "The rest of the states lies in shells that aren't named, such as most elements' outer s, or in no orbital, as between the atoms. Most metals' empty p shells aren't projected on, so their neighbours' counts and shares take in part of that weight.", "The d shell of La is wide enough to take in part of the neighbours' states, so its weight in the filled states and at the Fermi level can be too high.", "The f shell of La is empty in the free atom, so its count is mixed in from other states, and its weight in the filled states and at the Fermi level depends much on the projection."], "values": {"filled_shells": {"La 5d": {"electrons_per_atom": 1.9, "centre_eV": -3.35, "lower_mark_eV": -9.0, "upper_mark_eV": -0.5}, "La 4f": {"electrons_per_atom": 0.2, "centre_eV": -2.62, "lower_mark_eV": -6.1, "upper_mark_eV": -0.3}, "Ni 3d": {"electrons_per_atom": 8.7, "centre_eV": -2.29, "lower_mark_eV": -4.9, "upper_mark_eV": -0.9}, "C 2p": {"electrons_per_atom": 3.1, "centre_eV": -4.72, "lower_mark_eV": -9.8, "upper_mark_eV": -1.6}}, "states_at_the_fermi_level_per_eV_per_atom": 0.26, "mean_states_per_eV_per_atom_in_ranges_from_the_fermi_level": {"−1.5 to 0 eV": 0.38, "−0.3 to 0 eV": 0.27, "0 to 0.3 eV": 0.29, "0 to 1.5 eV": 0.45}, "shares_at_the_fermi_level_percent": {"La 5d": 35, "C 2p": 31, "Ni 3d": 21, "La 4f": 7, "the rest": 7}, "states_at_the_fermi_level_per_eV_per_atom_of_its_element": {"La 5d": 0.31, "La 4f": 0.063, "Ni 3d": 0.38, "C 2p": 0.14}}, "structure": {"cell": {"a": 7.441, "b": 10.733, "c": 5.349}, "sites": [["La", "8j", 0.1799, 0.3572, 0], ["Ni", "4a", 0, 0, 0.25], ["C", "8j", 0.1643, 0.619, 0], ["C", "8j", 0.1657, 0.0812, 0]], "relaxed_in": "r²SCAN", "starting_structure": "a calculated one from the Alexandria database"}, "ground_state": {"method": "r²SCAN", "program": "our DFT code", "energy_above_hull_meV_per_atom": 68, "magnetic_order": "none"}, "notes_on_the_results": {"notes": ["Within 1.5 eV of the Fermi level the density of states, per eV and atom and averaged over about 0.1 eV, is highest (0.69) at the upper end of that range. Within 1.5 eV of the Fermi level it is lowest (0.25) at +0.05 eV."]}, "run_times": {"this_property": ["Our DFT code, r²SCAN single point with density of states (14 atoms, 8×8×8 k-mesh, 15×15×15 k-mesh for the density of states): 54 s on 16 vCPUs (AMD EPYC)."]}}